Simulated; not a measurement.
{"material": "ZnO with Mg on 50% of the cation sites, with the dopants in quasi-random arrangement 3, stress-free", "series": ["ZnO with 24 Mg on cation sites, in a cell of 48 formula units, stress-free: the dopants' arrangement changes", "ZnO with n Mg on cation sites, in a cell of 48 formula units, with the dopants in quasi-random arrangement 3, stress-free: the number n changes"], "method": "Plane-wave PAW DFT in our DFT code, with static nuclei, in a neutral periodic cell of 48 formula units, Zn24Mg24O48. Structures were searched with the learned potential PET-MAD, which also proposed the steps, and relaxed on r²SCAN+rVV10's forces at the k-point (¼, ¼, ¼). Values in r²SCAN, PBEsol and LDA are each relaxed again in that functional, on its own lattice, and HSE06's are single points on the r²SCAN+rVV10 structures. Energies, gaps and charges are taken on four k-points that include Γ, after a search for lower electronic states, which also tries spin in the main method, and in the others if the gap is narrow. A gap is between the last filled and the first empty level there, a defect's included. The smooth cutoff is centred at 570 eV, or 510 eV in HSE06. The cell's size and c/a are free, and it keeps its hexagonal shape. The cations are in one fixed quasi-random arrangement. Coordinations are Hoppe's effective ones, with their weighted bond lengths. The dopants' and vacancies' sites aren't searched again in the reversed state, so it can differ in energy. Uniform reversal is a climbing elastic band on which the columns of atoms along c are held in step. The atoms are otherwise free. A barrier is its top over the starting state. That top wasn't tested for a second unstable direction, so a lower way may lie beside it. The polarisation is half the charge that a reversal moves along c, by Berry phases. Those phases, and the images' and the reversed state's energies, are at (¼, ¼, ¼). The steepest slope is the field along c at which the band's own path would run downhill throughout. Nothing is relaxed in a field, so it only estimates the intrinsic coercive field. Real films switch by nuclei and moving walls, at lower fields. The free path holds no atoms, and its barrier depends on the cell's size. It was searched with PET-MAD, on which its way between the saddles rests. The other methods have only the saddle that is highest in the main one.", "known_errors": ["The checks against measurements give mean differences, for r²SCAN+rVV10 unless another method is named. Our marks were set beforehand. A value's is in brackets, and changes between compositions or stresses have to be within 50% of their size, with 80% going the right way.", "The polarisation, against the remanent one of AlScN, AlBN, AlYN, AlGdN, GaScN and ZnMgO films: 7% off on 15 values (mark 10%); the changes are 37% off; 6 of 6 go the right way. This met our marks.", "The steepest slope of a uniform reversal's energy against its polarisation, in stress-free cells, against alloy films' coercive fields: 4.0 times as large on 9 values (mark 50%). This missed our marks. In clamped AlScN it's 6 times. Films switch by nuclei and moving walls.", "That slope's relative changes, against those of coercive fields: the changes are 39% off; 12 of 14 go the right way. This met our marks.", "Barriers have no measured values. Other dopants weren't checked, nor the effects of vacancies.", "VASP's r²SCAN+rVV10 differs by 1% on 6 barriers (of 228 meV per formula unit on average).", "In undoped crystals, on 24 barriers (of 409 meV per formula unit on average), the differences from the RPA are 3% for r²SCAN+rVV10, 4% for r²SCAN, 8% for PBEsol, 4% for LDA and 2% for HSE06.", "The free path is searched twice, the second time harder, and the lower sound one is kept. ", "Our DFT code warns that the Berry phases' mesh is coarse, but 2×2×4 k-points changed 7 polarisations by 0.2% at most.", "Another quasi-random arrangement of the dopants changed 12 uniform barriers by 4% on average, and 19 meV per formula unit at most."], "starting_state": {"r²SCAN+rVV10": {"a_A": 3.248, "c_A": 5.131, "c_over_a": 1.58, "mean_u": 0.3855, "least_and_most_buckling_of_a_column_A": [0.58, 0.59], "volume_per_cation_site_A3": 23.43, "by_element": {"Zn": {"coordination": 4.0, "bond_A": 1.973, "bader_charge_e": 1.27}, "Mg": {"coordination": 4.0, "bond_A": 1.963, "bader_charge_e": 1.73}, "O": {"coordination": 4.0, "bond_A": 1.968, "bader_charge_e": -1.5}}}, "gap_eV": {"r²SCAN+rVV10": 2.47, "HSE06": 3.73}}, "uniform_reversal": {"by the layered hexagonal structure": {"motion": "Each buckled layer flattens, and buckles the other way.", "barrier_meV_per_formula_unit": {"r²SCAN+rVV10": 30.9, "r²SCAN": 37.4, "PBEsol": 35.1, "LDA": 31.5, "HSE06": 45.2}, "polarisation_uC_per_cm2": {"r²SCAN+rVV10": 80.6, "r²SCAN": 80.5, "PBEsol": 80.6, "LDA": 82.6}, "steepest_slope_as_a_field_there_and_back_MV_per_cm": {"r²SCAN+rVV10": [9.2, 9.3], "r²SCAN": [10.4, 10.4], "PBEsol": [9.4, 9.5], "LDA": [9.1, 9.3]}, "reversed_state's_energy_meV_per_formula_unit": {"r²SCAN+rVV10": -0.1, "r²SCAN": -0.1, "PBEsol": -0.1, "LDA": -0.1}, "r²SCAN+rVV10": {"anions'_mean_travel_against_the_cations_A": 1.176, "effective_charge_of_an_anion_over_that_travel_e": -2.0, "images": {"charge_switched_uC_per_cm2": [0.0, 6.5, 14.3, 24.3, 37.4, 58.3, 80.6, 102.7, 123.7, 136.9, 146.9, 154.6, 161.1], "energy_meV_per_formula_unit": [0.0, 4.8, 15.3, 26.0, 30.7, 21.3, 6.0, 21.4, 31.0, 26.1, 15.2, 4.7, -0.1], "largest_force_left_eV_per_A": 0.04}}, "top": {"r²SCAN+rVV10": {"a_A": 3.371, "c_A": 4.616, "c_over_a": 1.369, "mean_u": 0.5575, "least_and_most_buckling_of_a_column_A": [-0.27, -0.26], "volume_per_cation_site_A3": 22.71, "by_element": {"Zn": {"coordination": 4.0, "bond_A": 1.984, "bader_charge_e": 1.28}, "Mg": {"coordination": 4.2, "bond_A": 1.989, "bader_charge_e": 1.74}, "O": {"coordination": 4.1, "bond_A": 1.988, "bader_charge_e": -1.51}}}, "gap_eV": {"r²SCAN+rVV10": 2.52, "HSE06": 3.77}}}}, "lowest_free_path_found": {"search": "PET-MAD relaxed 10 paths, towards 1 reversed state. The one that was kept, by its r²SCAN+rVV10 top, began as the route by the layered hexagonal structure, taken as a moving front. It has 2 high summits in PET-MAD, of which r²SCAN+rVV10 refined 1.", "barrier_meV_per_formula_unit": {"r²SCAN+rVV10": 30.8, "r²SCAN": 37.4, "PBEsol": 35.1, "LDA": 31.4, "HSE06": 45.1}, "note": "Its columns are in step at its top, as at a saddle of uniform reversal, though a single atom can lead the motion there.", "r²SCAN+rVV10": {"barrier_eV_per_cell": 1.48, "columns_at_the_top": {"under a fifth of the way": 0, "on their way": 24, "over four fifths of the way": 0}}, "top": {"r²SCAN+rVV10": {"a_A": 3.371, "c_A": 4.617, "c_over_a": 1.37, "mean_u": 0.5577, "least_and_most_buckling_of_a_column_A": [-0.28, -0.26], "volume_per_cation_site_A3": 22.71, "by_element": {"Zn": {"coordination": 4.0, "bond_A": 1.984, "bader_charge_e": 1.28}, "Mg": {"coordination": 4.2, "bond_A": 1.99, "bader_charge_e": 1.74}, "O": {"coordination": 4.1, "bond_A": 1.988, "bader_charge_e": -1.51}}}, "gap_eV": {"r²SCAN+rVV10": 2.52, "HSE06": 3.77}}}, "changes": {"from": "ZnO with Mg on 50% of the cation sites, stress-free", "the barrier to uniform reversal by the layered hexagonal structure, in meV per formula unit": {"r²SCAN+rVV10": -0.1, "r²SCAN": -0.2, "PBEsol": -0.3, "LDA": -0.2, "HSE06": -0.2, "methods_agree_on_the_sign": "too close to tell"}, "the barrier on the lowest free path found, in meV per formula unit": {"r²SCAN+rVV10": -0.2, "r²SCAN": -0.1, "PBEsol": -0.2, "LDA": -0.2, "HSE06": -0.1, "methods_agree_on_the_sign": "too close to tell"}, "the polarisation that reverses by the layered hexagonal structure, in μC/cm²": {"r²SCAN+rVV10": 0.0, "r²SCAN": -0.1, "PBEsol": 0.0, "LDA": -0.1, "methods_agree_on_the_sign": "too close to tell"}}, "r²SCAN+rVV10_structure_at_the_top_by_the_layered_hexagonal_structure": {"cell_A": [[10.112, 0.0, 0.0], [0.0, 11.676, 0.0], [0.0, 0.0, 9.232]], "fractional_positions": {"Zn": "0.0050 0.9988 0.9585; 0.1679 0.2474 0.9572; 0.1688 0.4161 0.1968; 0.9952 0.0002 0.4550; 0.1678 0.2530 0.4565; 0.1632 0.9159 0.6976; 0.3309 0.9986 0.9461; 0.3319 0.1637 0.2053; 0.4962 0.2496 0.4474; 0.3348 0.1709 0.7095; 0.4996 0.4147 0.7021; 0.3389 0.5032 0.9563; 0.4946 0.9171 0.2041; 0.3293 0.4982 0.4584; 0.3342 0.6675 0.7010; 0.5054 0.9184 0.7093; 0.8278 0.2514 0.9547; 0.6687 0.9952 0.4467; 0.8355 0.2491 0.4582; 0.6631 0.1660 0.6987; 0.8351 0.4153 0.7012; 0.8306 0.7459 0.9485; 0.8367 0.9118 0.1963; 0.6652 0.6658 0.6998", "Mg": "0.9983 0.1672 0.2044; 0.0011 0.1657 0.7099; 0.1683 0.4158 0.7180; 0.9969 0.4979 0.9601; 0.1686 0.7517 0.9585; 0.9990 0.6681 0.2038; 0.1677 0.9182 0.2169; 0.0039 0.4991 0.4537; 0.1640 0.7484 0.4555; 0.0000 0.6641 0.7098; 0.5012 0.2514 0.9666; 0.4985 0.4188 0.2117; 0.3355 0.0024 0.4686; 0.5001 0.7492 0.9596; 0.3315 0.6663 0.2124; 0.5009 0.7522 0.4552; 0.6646 0.0031 0.9669; 0.6687 0.1668 0.2146; 0.8325 0.4149 0.2123; 0.6666 0.5001 0.9568; 0.6692 0.6685 0.2136; 0.6671 0.5000 0.4573; 0.8353 0.7522 0.4662; 0.8316 0.9196 0.7184", "O": "0.9973 0.0008 0.2330; 0.1659 0.2505 0.2334; 0.0024 0.1663 0.4888; 0.1657 0.4166 0.4990; 0.0022 0.9995 0.7379; 0.1666 0.2488 0.7377; 0.9975 0.1673 0.9833; 0.1686 0.4173 0.9733; 0.0021 0.5002 0.2315; 0.1644 0.7498 0.2358; 0.0008 0.6641 0.4897; 0.1650 0.9160 0.4752; 0.9985 0.4984 0.7402; 0.1673 0.7502 0.7362; 0.9999 0.6669 0.9817; 0.1696 0.9169 0.9969; 0.3343 0.0013 0.2505; 0.4984 0.2502 0.2258; 0.3334 0.1699 0.4887; 0.5001 0.4156 0.4782; 0.3319 0.9995 0.7215; 0.5021 0.2513 0.7460; 0.3338 0.1635 0.9833; 0.5010 0.4187 0.9933; 0.3304 0.4995 0.2379; 0.4997 0.7506 0.2354; 0.3336 0.6680 0.4775; 0.5032 0.9171 0.4884; 0.3367 0.5020 0.7335; 0.5007 0.7495 0.7371; 0.3332 0.6679 0.9934; 0.4965 0.9167 0.9822; 0.6685 0.9964 0.2227; 0.8350 0.2493 0.2395; 0.6639 0.1645 0.4732; 0.8352 0.4177 0.4776; 0.6659 0.0044 0.7485; 0.8310 0.2489 0.7304; 0.6670 0.1683 0.9976; 0.8313 0.4164 0.9932; 0.6668 0.5008 0.2386; 0.8361 0.7509 0.2469; 0.6661 0.6671 0.4777; 0.8319 0.9191 0.4994; 0.6671 0.4992 0.7332; 0.8322 0.7490 0.7250; 0.6671 0.6665 0.9933; 0.8338 0.9140 0.9726"}}, "run_times": ["one route's r²SCAN+rVV10 relaxations and elastic bands in our DFT code, with starts and steps from PET-MAD (96 atoms): 1,340 s on 8 vCPUs (Intel Xeon).", "a search for paths with PET-MAD, and its r²SCAN+rVV10 saddles in our DFT code, 2 runs (96 atoms): 2,914 to 3,737 s each on 16 vCPUs (Intel Xeon).", "r²SCAN+rVV10 single points in our DFT code, with a search for lower electronic states and Bader charges (96 atoms): 669 s on 8 vCPUs (Intel Xeon).", "the phases, bands and saddle relaxed again in r²SCAN, in our DFT code, with steps from PET-MAD (96 atoms): 574 s on 8 vCPUs (Intel Xeon).", "r²SCAN single points in our DFT code, with a search for lower electronic states (96 atoms): 209 s on 8 vCPUs (Intel Xeon).", "the phases, bands and saddle relaxed again in PBEsol, in our DFT code, with steps from PET-MAD (96 atoms): 400 s on 8 vCPUs (AMD EPYC).", "PBEsol single points in our DFT code, with a search for lower electronic states (96 atoms): 124 s on 8 vCPUs (AMD EPYC).", "the phases, bands and saddle relaxed again in LDA, in our DFT code, with steps from PET-MAD (96 atoms): 384 s on 8 vCPUs (Intel Xeon).", "LDA single points in our DFT code, with a search for lower electronic states (96 atoms): 81 s on 8 vCPUs (AMD EPYC).", "HSE06 single points in our DFT code, with a search for lower electronic states (96 atoms): 39 s on one H100.", "r²SCAN+rVV10 single points in our DFT code, with a search for lower electronic states and Berry phases (96 atoms): 433 s on 8 vCPUs (Intel Xeon).", "r²SCAN single points in our DFT code, with a search for lower electronic states and Berry phases (96 atoms): 205 s on 8 vCPUs (Intel Xeon).", "PBEsol single points in our DFT code, with a search for lower electronic states and Berry phases (96 atoms): 177 s on 8 vCPUs (Intel Xeon).", "LDA single points in our DFT code, with a search for lower electronic states and Berry phases (96 atoms): 203 s on 8 vCPUs (Intel Xeon)."]}